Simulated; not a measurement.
{"material": "amorphous SiO₂/largely crystalline HfO₂ with an oxide layer of Ca, at 3.6×10¹⁴ cations/cm²", "family": "thinner and thicker dipole layers between amorphous silica and largely crystalline hafnia", "design": {"dopant": "Ca", "codopant": null, "share": 50, "cations": 4}, "added_cations_1e14_per_cm2": {"Ca": 3.63}, "method": "Learned potentials made this structure. NEP89 quenched the two films, and PET-MAD relaxed them, and then, with every mass set to 25 u, melted the middle of the stack at 5000 K, held it at 3200 K for 4.5 ps, cooled it to 1400 K in 9 ps and then to 100 K, and relaxed it. r²SCAN at 500 eV (PAW, Γ point, dipole correction) then relaxed it for up to 12 steps, towards 0.12 eV/Å. Atoms tagged 0 stayed where the potentials put them, and those tagged 2 moved as one body. The undoped stacks' and crystalline oxides' values were calculated beforehand in the DFT code, with the same PAW files. A threshold shift is the vacuum step of a blank, which is the same stack with a layer of HfO₂, less this stack's. The blank's layer has as many cations as this one. What HSE06 adds to the blank is taken from a blank with eight. No cell was tested for whether bonds still join the silica to the hafnia.", "check_against_measurements": "At this dose the method failed its check. With La, Al and Y, mean shifts from the blank were 0.165 V off, where predicting no shift gives 0.166, though the three came out in the measured order. From the stack with no layer, which wasn't the check's zero, they were 0.05 V off. The measured values were interpolated or scaled from other doses, and the other elements and quantities are unchecked at this one. No measured shift was compared for Ca.", "limits": "There is no silicon channel, gate metal or fixed charge, and the layer was put at the interface by hand. The potentials have no explicit long-range electrostatics. PET-MAD's energies favour large dipoles more than r²SCAN's do, so it probably exaggerates differences between layers. The slab's free faces can set its gap. The melt's height is fixed by an assumed volume for each oxide, which the added thickness mostly repeats.", "note": "This is one small glass. Its step scatters from glass to glass by 0.6 to 1.2 V, depending on the layer, so only the mean of many is a prediction. A state's shares are as the DFT code divides it among the atoms, and another division would give other shares.", "zero_of_the_shifts": "The blank only adds HfO₂ to HfO₂, which should shift nothing, yet its vacuum step lies 0.21 ± 0.05 V from that of the stack with no layer, for an unknown cause. So the zero of these shifts is unsure by about that much, and those from the blank were mostly more negative than the measured ones.", "threshold_shift_of_all_cells_V": {"mean": -0.455, "standard_error": 0.08, "cells": 128, "mean_from_the_stack_with_no_layer": -0.241}, "r2SCAN": {"vacuum_step_hafnia_less_silica_eV": -0.917, "slab_gap_eV": 4.099, "highest_filled_state_shares": {"O": 0.94, "Si": 0.0, "Hf": 0.04, "Ca": 0.02}, "lowest_empty_state_shares": {"O": 0.44, "Si": 0.0, "Hf": 0.56, "Ca": 0.0}, "threshold_shift_V": -0.143, "largest_force_left_eV_per_angstrom": 0.104, "dopants": {"Ca": {"effective_coordination_number": 4.25, "oxygen_bond_angstrom": 2.33, "share_of_its_oxygens_on_Si": 0.73, "share_of_its_oxygens_on_Hf": 0.67}}, "Si_O_Si_bridges": 42, "oxygens_on_one_Si": 12, "O_O_bonds": 0}, "structure_from_the_learned_potentials": {"cell_angstrom": [10.5, 10.5, 28.0], "elements": "O O Si O O O O Si Si O O Si O O O Si O O Si Si Si O O Si O O O Si O O Si Si O O O O O Si Si O O O Si Si O O Si O O Si O O O O O O O O O Si O Si Si O O O O Si Si O O Si Hf O O O Hf Hf O O O Hf O Hf O Hf Hf O O Hf Hf O O O O Hf O O O O Hf Hf O Hf Hf O O O O O O O O O Hf Hf Hf Hf O O O O O Hf O O Hf O O O O Hf O O O Hf Hf O O O Hf O O O Ca O Ca O Ca Ca O O", "tags": "10001011101011000110110111110011001110110101000100010101111001010000100011221212111121222222212221121212211211221112122212211111111212221122122111111111", "positions_angstrom": [[9.636, 4.217, 11.814], [0.514, 7.755, 8.222], [7.578, 5.099, 6.26], [5.448, 2.96, 7.614], [10.368, 9.968, 10.888], [6.96, 9.418, 6.043], [9.532, 6.604, 12.844], [8.506, 3.045, 11.983], [3.424, 0.084, 9.658], [1.35, 4.02, 5.676], [1.762, 8.26, 11.29], [0.034, 3.964, 6.66], [2.526, 0.283, 10.993], [3.037, 2.05, 14.606], [3.249, 5.728, 5.906], [6.077, 6.374, 8.514], [7.47, 6.648, 5.686], [10.02, 6.196, 10.117], [9.128, 0.362, 10.367], [3.808, 7.034, 6.67], [5.591, 2.884, 11.18], [7.074, 3.578, 11.439], [5.039, 7.69, 5.842], [0.346, 10.311, 14.377], [1.823, 3.264, 16.572], [6.059, 7.927, 12.476], [7.732, 9.988, 10.5], [5.468, 6.703, 11.66], [6.71, 7.757, 7.947], [0.316, 5.029, 7.852], [6.298, 0.058, 9.92], [2.295, 6.766, 11.027], [4.504, 6.445, 8.044], [2.979, 3.756, 7.747], [9.016, 1.717, 11.225], [4.84, 9.791, 9.96], [8.499, 2.757, 13.578], [4.164, 3.02, 8.571], [10.191, 5.748, 11.684], [1.269, 10.196, 13.074], [4.05, 3.232, 5.423], [2.067, 6.233, 9.511], [5.555, 2.891, 6.008], [1.346, 9.805, 11.527], [9.461, 0.794, 8.854], [3.743, 1.508, 8.98], [9.966, 0.881, 7.325], [3.818, 6.659, 11.485], [0.534, 10.145, 7.012], [2.902, 4.169, 6.156], [2.411, 9.718, 8.752], [6.093, 6.377, 10.162], [6.595, 4.036, 5.496], [6.065, 1.431, 10.672], [0.008, 2.388, 7.048], [5.255, 6.333, 15.38], [5.533, 5.43, 12.749], [0.512, 1.318, 15.07], [1.38, 5.715, 11.922], [0.559, 6.25, 8.863], [9.084, 4.483, 6.095], [5.935, 5.286, 14.323], [1.488, 8.949, 7.666], [4.724, 3.672, 9.972], [8.576, 0.774, 6.515], [6.12, 1.372, 5.833], [6.996, 5.216, 7.796], [7.029, 0.372, 6.769], [1.59, 2.6, 15.111], [2.605, 8.134, 6.78], [6.599, 0.377, 8.394], [6.583, 7.89, 6.323], [7.138, 9.5, 17.337], [5.251, 3.879, 14.759], [6.531, 5.581, 22.568], [1.612, 0.333, 20.762], [5.849, 3.543, 18.62], [2.723, 9.08, 21.044], [2.845, 2.213, 19.029], [9.389, 3.832, 20.564], [8.854, 0.341, 17.0], [3.832, 0.498, 18.292], [8.55, 7.141, 16.812], [1.606, 3.762, 18.422], [4.089, 2.083, 22.533], [4.88, 2.102, 15.405], [0.137, 0.33, 22.15], [4.142, 0.334, 20.568], [9.338, 2.083, 22.524], [2.726, 2.083, 21.053], [7.973, 5.581, 21.041], [9.336, 5.586, 22.52], [6.533, 9.076, 22.569], [7.614, 2.411, 18.959], [1.28, 2.081, 22.577], [5.388, 0.328, 22.153], [4.14, 3.83, 20.569], [7.47, 5.551, 14.764], [6.636, 1.229, 15.279], [6.859, 3.829, 20.762], [4.05, 7.066, 18.42], [5.386, 7.328, 22.147], [5.843, 7.822, 17.717], [5.387, 3.829, 22.154], [7.975, 2.08, 21.046], [8.08, 5.597, 18.926], [3.095, 7.459, 16.722], [1.61, 3.831, 20.763], [9.245, 3.163, 16.194], [5.308, 5.434, 18.319], [9.387, 7.33, 20.557], [6.859, 0.33, 20.759], [2.703, 5.491, 18.932], [7.048, 4.124, 17.143], [10.169, 0.269, 18.507], [0.134, 3.831, 22.152], [6.79, 6.162, 16.86], [2.723, 5.583, 21.047], [1.279, 5.584, 22.571], [9.391, 0.335, 20.562], [8.362, 8.99, 18.919], [4.137, 7.328, 20.563], [6.532, 2.077, 22.573], [8.582, 1.52, 15.214], [1.512, 0.361, 17.808], [3.646, 10.27, 16.379], [1.934, 9.07, 16.954], [0.356, 8.633, 18.198], [10.462, 2.368, 18.615], [0.826, 9.122, 15.329], [6.848, 8.891, 15.482], [0.134, 7.33, 22.144], [3.176, 9.038, 18.874], [1.606, 7.331, 20.752], [4.089, 9.079, 22.519], [7.973, 9.08, 21.039], [8.954, 3.726, 18.113], [0.032, 5.173, 18.165], [6.857, 7.33, 20.752], [1.281, 9.078, 22.569], [9.593, 7.073, 18.469], [9.338, 9.082, 22.514], [4.088, 5.584, 22.524], [4.75, 2.417, 17.368], [9.563, 4.705, 14.449], [4.636, 2.699, 12.414], [4.721, 8.486, 15.178], [1.134, 3.758, 14.103], [3.119, 4.082, 12.994], [8.011, 8.183, 13.662], [5.752, 0.094, 18.136], [9.246, 10.322, 14.118]]}, "structure_after_r2SCAN": {"cell_angstrom": [10.5, 10.5, 28.0], "elements": "O O Si O O O O Si Si O O Si O O O Si O O Si Si Si O O Si O O O Si O O Si Si O O O O O Si Si O O O Si Si O O Si O O Si O O O O O O O O O Si O Si Si O O O O Si Si O O Si Hf O O O Hf Hf O O O Hf O Hf O Hf Hf O O Hf Hf O O O O Hf O O O O Hf Hf O Hf Hf O O O O O O O O O Hf Hf Hf Hf O O O O O Hf O O Hf O O O O Hf O O O Hf Hf O O O Hf O O O Ca O Ca O Ca Ca O O", "tags": "10001011101011000110110111110011001110110101000100010101111001010000100011221212111121222222212221121212211211221112122212211111111212221122122111111111", "positions_angstrom": [[9.621, 4.196, 11.665], [0.514, 7.755, 8.222], [7.578, 5.099, 6.26], [5.448, 2.96, 7.614], [10.393, 9.905, 10.813], [6.96, 9.418, 6.043], [9.374, 6.554, 12.803], [8.518, 3.02, 11.904], [3.435, 0.076, 9.648], [1.35, 4.02, 5.676], [1.829, 8.255, 11.294], [0.034, 3.964, 6.66], [2.546, 0.271, 10.996], [2.86, 2.023, 14.446], [3.249, 5.728, 5.906], [6.077, 6.374, 8.514], [7.47, 6.648, 5.686], [9.996, 6.241, 10.091], [9.139, 0.319, 10.354], [3.808, 7.034, 6.67], [5.584, 2.842, 11.215], [7.085, 3.505, 11.326], [5.039, 7.69, 5.842], [0.166, 10.273, 14.27], [1.608, 3.205, 16.442], [5.91, 8.019, 12.362], [7.732, 9.967, 10.49], [5.433, 6.708, 11.613], [6.71, 7.757, 7.947], [0.316, 5.029, 7.852], [6.286, 0.024, 9.918], [2.268, 6.732, 11.041], [4.504, 6.445, 8.044], [2.979, 3.756, 7.747], [9.059, 1.667, 11.214], [4.833, 9.742, 9.9], [8.492, 2.776, 13.494], [4.164, 3.02, 8.571], [10.109, 5.747, 11.651], [1.2, 10.174, 13.041], [4.05, 3.232, 5.423], [2.056, 6.208, 9.518], [5.555, 2.891, 6.008], [1.353, 9.787, 11.501], [9.461, 0.794, 8.854], [3.743, 1.508, 8.98], [9.966, 0.881, 7.325], [3.778, 6.506, 11.507], [0.534, 10.145, 7.012], [2.902, 4.169, 6.156], [2.411, 9.718, 8.752], [6.079, 6.369, 10.137], [6.595, 4.036, 5.496], [5.967, 1.346, 10.736], [0.008, 2.388, 7.048], [5.235, 6.527, 15.206], [5.702, 5.45, 12.644], [0.345, 1.264, 14.973], [1.292, 5.738, 11.925], [0.559, 6.25, 8.863], [9.084, 4.483, 6.095], [5.803, 5.35, 14.251], [1.488, 8.949, 7.666], [4.687, 3.62, 10.012], [8.576, 0.774, 6.515], [6.12, 1.372, 5.833], [6.996, 5.216, 7.796], [7.029, 0.372, 6.769], [1.41, 2.544, 14.981], [2.605, 8.134, 6.78], [6.599, 0.377, 8.394], [6.583, 7.89, 6.323], [6.904, 9.383, 17.214], [4.79, 4.155, 14.696], [6.272, 5.501, 22.431], [1.353, 0.253, 20.625], [5.537, 3.407, 18.474], [2.464, 9.0, 20.907], [2.609, 2.152, 18.874], [9.13, 3.752, 20.427], [8.603, 0.282, 16.855], [3.567, 0.423, 18.094], [8.195, 7.239, 16.747], [1.342, 3.686, 18.288], [3.83, 2.003, 22.396], [4.718, 2.278, 15.135], [-0.122, 0.25, 22.012], [3.883, 0.254, 20.431], [9.079, 2.003, 22.387], [2.467, 2.003, 20.916], [7.714, 5.501, 20.904], [9.077, 5.506, 22.383], [6.274, 8.996, 22.432], [7.332, 2.306, 18.844], [1.021, 2.001, 22.439], [5.129, 0.248, 22.016], [3.881, 3.75, 20.432], [7.299, 5.329, 14.847], [6.442, 1.423, 14.946], [6.6, 3.749, 20.624], [3.778, 6.985, 18.268], [5.128, 7.248, 22.01], [5.578, 7.751, 17.57], [5.128, 3.749, 22.017], [7.716, 2.0, 20.909], [7.795, 5.541, 18.758], [2.83, 7.333, 16.57], [1.351, 3.751, 20.626], [9.032, 3.093, 16.11], [5.021, 5.327, 18.171], [9.128, 7.25, 20.42], [6.6, 0.25, 20.622], [2.423, 5.411, 18.798], [6.768, 3.982, 17.051], [9.904, 0.18, 18.378], [-0.124, 3.751, 22.015], [6.563, 6.052, 16.838], [2.464, 5.503, 20.91], [1.02, 5.504, 22.433], [9.132, 0.255, 20.425], [8.152, 8.953, 18.815], [3.878, 7.248, 20.426], [6.273, 1.997, 22.436], [8.386, 1.478, 15.087], [1.238, 0.259, 17.681], [3.306, 10.122, 16.243], [1.673, 8.95, 16.82], [0.109, 8.523, 18.085], [10.202, 2.284, 18.503], [0.507, 9.033, 15.216], [6.639, 9.128, 15.298], [-0.125, 7.25, 22.007], [2.919, 8.941, 18.724], [1.347, 7.251, 20.615], [3.83, 8.999, 22.382], [7.714, 9.0, 20.902], [8.682, 3.624, 18.014], [-0.266, 5.105, 17.996], [6.598, 7.25, 20.614], [1.022, 8.998, 22.432], [9.329, 7.024, 18.351], [9.08, 9.002, 22.377], [3.829, 5.504, 22.387], [4.509, 2.318, 17.143], [9.434, 4.687, 14.444], [4.7, 2.732, 12.524], [4.526, 8.587, 15.026], [0.962, 3.702, 13.97], [2.942, 4.024, 12.887], [7.843, 8.302, 13.558], [5.487, -0.005, 17.954], [9.087, 10.329, 13.91]]}, "run_times": ["melt and quench of 2 cells with the learned potential PET-MAD, 64 runs (152 atoms): 1,801 to 5,402 s each on 4 vCPUs (AMD EPYC, Intel Xeon).", "r²SCAN relaxation, 128 runs (152 atoms): 85 to 883 s each on 16 vCPUs (AMD EPYC, Intel Xeon).", "HSE06 single point, 4 runs (152 atoms): 352 to 643 s each on 16 vCPUs (AMD EPYC, Intel Xeon)."]}